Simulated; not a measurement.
{"fragment": "SiH3CH2CHCH2", "formula": "SiC3H8", "face": "δ-Ni₂Si(100)", "about": "Part of a network of reactions for the thermal atomic layer deposition of Ni2Si on itself. The slab was cut from the crystal at rev-vdW-DF2's lattice (a = 5.016, b = 3.715, c = 7.040 Å), and is 6.9 Å thick, with its lowest 44% of atoms held and Ni outermost. In rev-vdW-DF2 it had the lowest surface energy, by only 1 to 3%, of 57 endings of 9 low-index faces that aren't polar, each in its smallest cell, at chemical potentials midway between those of the film's equilibria with its two neighbouring solids. In rev-vdW-DF2's tests of this slab with Cl, CO and an adatom, a finer k-mesh than the energies' moved an energy of adsorption by up to 0.007 eV (0.5%), a wider cell (where the site was the same) by 0.009 eV (0.7%), and more held layers by 0.07 eV (5.0%), where the percentages are of those energies' mean size. The film is taken to be this form of the crystal, though it may grow in another, or be amorphous.", "method": "Plane-wave PAW DFT. rev-vdW-DF2 made the structures and vibrations, from starts that learned potentials proposed, and r²SCAN+rVV10, optB88-vdW and RPBE are single points on those structures. optB88-vdW is close kin to rev-vdW-DF2, so their agreement shows little, and RPBE has no dispersion, so it binds large fragments too weakly. A star marks what is adsorbed. Each fragment is alone in its cell on a clean face, where a film that grows is crowded and rough. Energies are electronic, with no zero-point energy unless they say so. The slab is Ni48Si24, with its lowest 32 atoms held, in a cell of 1.05 nm² by 22.5 Å, with a dipole correction. Its k-mesh is 2×2 shifted for structures and 3×3 for energies, which are extrapolated from a Gaussian smearing of 0.2 eV. Each energy had a search for lower electronic states. rev-vdW-DF2's also tested for a magnet, and the other methods have spin only where it found one. Free molecules and solids were relaxed in rev-vdW-DF2 too, in cells and meshes of their own, and each method has one cutoff for them and the slab. Atoms count as bonded within 1.22 times the sum of their covalent radii plus 0.1 Å, and hollows of different stacking aren't told apart. Wavenumbers are with the slab held still, so by the reduced mass the stretch of a bond to one of its atoms is too low, by up to about half where that atom is much the lighter.", "search": "The learned potential PET-MAD relaxed 112 starts, which were made by bringing the free molecule down onto the face, and as that could put its centre on the slab, 48 more that were docked. It then tried 64 changes to the lowest. Another learned potential relaxed 144 more starts. DFT relaxed 5 of the proposed structures.", "known_errors": ["Against 9 binding energies of H, O and small molecules on Ru, Rh and Ir, derived from measurements, the mean absolute error was 0.33 eV (29% of the mean size) in rev-vdW-DF2, 0.49 (43%) in r²SCAN+rVV10, 0.33 (29%) in optB88-vdW and 0.29 (25%) in RPBE. In rev-vdW-DF2, all of them were too strong. RPBE's error is mostly that of NH₃ and two alkanes, which it binds too weakly or not at all. In rev-vdW-DF2, 7 differences between them of over 0.2 eV (0.61 on average) were 25% off, and 100% had the right sign. So rev-vdW-DF2 missed our pass mark (0.2 eV and 25%, with differences under 50% off and 85% right in sign). Trends between faces are barely tested. No measured case had a halogen, a precursor or a large ligand, or was on Mo or a compound.", "A random 75 early fragments were searched again, about three times as hard and from another seed. In rev-vdW-DF2 that found a state over 0.1 eV lower (3% of a mean formation energy) in 6 of them, by at most 0.8 eV. The larger ones among them had had about 50 to 65 starts on PET-MAD, where later ones have 112."], "first_starts_that_became_something_else_on_PET-MAD": {"SiH2CH2CHCH2* + H*": 20}, "adsorption_energy_eV": {"reaction": "SiH3CH2CHCH2(g) → SiH3CH2CHCH2*", "rev-vdW-DF2": -2.78, "r²SCAN+rVV10": -3.18, "optB88-vdW": -2.61, "RPBE": -1.63, "range": "1.55 eV, 61% of their mean size (0.57 eV without RPBE)", "signs": "agree"}, "formation_energy_eV": {"reaction": "3 CH4(g) + SiH4(g) → SiH3CH2CHCH2* + 4 H2(g)", "rev-vdW-DF2": 0.26, "r²SCAN+rVV10": 0.22, "optB88-vdW": 0.39, "RPBE": 1.74, "range": "1.52 eV, 233% of their mean size (0.17 eV without RPBE)", "signs": "agree"}, "desorption": {"about": "Whole, by detailed balance with an ideal gas, assuming that every collision sticks with no barrier, on 15 sites a nm². It may react sooner. The adsorbate's atoms vibrate harmonically on a rigid slab, with imaginary modes and those under 50 cm⁻¹ raised to that, which understates the entropy of what is loosely bound.", "°C": [200, 300, 400], "rev-vdW-DF2_zero_point_change_on_adsorbing_eV": 0.01, "free_energy_of_adsorption_at_10_Pa_eV": {"rev-vdW-DF2": [-1.33, -1.02, -0.72], "r²SCAN+rVV10": [-1.72, -1.42, -1.12], "optB88-vdW": [-1.16, -0.85, -0.55], "RPBE": [-0.17, 0.13, 0.43]}, "log10_rate_constant_per_s": {"rev-vdW-DF2": [-10.2, -5.1, -1.5], "r²SCAN+rVV10": [-14.4, -8.5, -4.5], "optB88-vdW": [-8.3, -3.5, -0.2], "RPBE": [2.1, 5.1, 7.1], "range": [16.5, 13.6, 11.6], "range_without_RPBE": [6.1, 5.0, 4.3]}}, "in_rev-vdW-DF2": {"bonded": "C to 1 Ni (×2); Si to 2 Ni; H to 1 Ni (×2)", "bonds_to_the_slab_Å": {"C1–Ni(s)": [2.06], "C4–Ni(s)": [2.1], "Si9–Ni(s)": [2.27, 2.33], "H10–Ni(s)": [1.55], "H11–Ni(s)": [1.56]}, "own_bonds_Å": {"C1–C4": 1.4, "C4–C6": 1.51, "C6–Si9": 1.91, "Si9–H10": 1.79, "Si9–H11": 1.74, "Si9–H12": 1.5}, "bader_charge_e": -0.05, "bader_charges_e": {"C1": -0.14, "C4": -0.08, "C6": -0.64, "Si9": 2.11}, "work_function_eV": {"clean": 4.95, "with_it": 4.5}, "d_band_centre_of_the_bonded_atoms_when_clean_eV": -1.43, "largest_move_of_a_slab_atom_Å": 0.45, "wavenumbers_cm-1": "91 109 118 196 247 290 305 405 418 459 507 607 638 690 710 804 848 877 902 913 1016 1050 1124 1205 1244 1365 1382 1479 1645 1673 2122 2895 2947 3018 3027 3111", "poses_and_their_eV_above_it_on_the_structures_mesh": [["C to 1 Ni (×2); Si to 2 Ni; H to 1 Ni (×2)", 0.0], ["C to 1 Ni (×2); Si to 2 Ni; H to 1 Ni (×2)", 0.34], ["C to 1 Ni (×2); Si to 2 Ni and 1 Si; H to 1 Ni (×2)", 0.41]], "structure_Å": "C1 0.00 0.00 2.01; H2 0.31 -1.04 2.12; H3 -1.05 0.21 2.23; C4 0.94 1.04 2.08; H5 0.54 2.04 2.26; C6 2.39 0.88 2.48; H7 2.40 0.73 3.58; H8 2.91 1.84 2.31; Si9 3.54 -0.46 1.76; H10 4.89 0.57 1.19; H11 2.54 -1.87 1.60; H12 4.36 -0.99 2.89; Ni(s) 0.32 0.69 0.10; Ni(s) 4.62 0.05 -0.24; Ni(s) 2.87 -1.81 0.08"}, "run_times": ["a search for a fragment's poses with the learned potential PET-MAD (84 atoms): 1,146 s on 16 vCPUs (AMD EPYC).", "relaxations with a learned potential, and not DFT (84 atoms): 24 s on one shared H100.", "rev-vdW-DF2 relaxation of a slab, 6 runs (72 to 84 atoms): 23 to 205 s each on 16 vCPUs (AMD EPYC).", "rev-vdW-DF2 single point on a slab, with a search for lower electronic states, 3 runs (72 to 84 atoms): 21 to 416 s each on 16 vCPUs (AMD EPYC).", "r²SCAN+rVV10 single point on a slab, with a search for lower electronic states, 2 runs (72 to 84 atoms): 89 to 187 s each on 16 vCPUs (AMD EPYC).", "optB88-vdW single point on a slab, with a search for lower electronic states, 2 runs (72 to 84 atoms): 32 to 60 s each on 16 vCPUs (AMD EPYC).", "RPBE single point on a slab, with a search for lower electronic states, 2 runs (72 to 84 atoms): 26 to 48 s each on 16 vCPUs (AMD EPYC).", "rev-vdW-DF2 force constants of an adsorbate by finite differences in the DFT code, 2 runs (84 atoms): 382 to 419 s each on 16 vCPUs (AMD EPYC)."]}